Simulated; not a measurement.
{"formula": "Li2Mn(CO3)(PO4)", "space_group": "P2_1/m", "property": "magnetic ground state among collinear orders", "method": {"name": "r²SCAN+U (U = 1.7 eV on Mn)", "program": "dft", "known_error": "On oxides and halides with a U in our tests, it told rightly whether a magnet has a net moment or is an antiferromagnet in 158 of 184, missed measured ordered moments by 0.3 μB on average, and gave an order to 10 of 11 that really have none. Its competing phases and elements may have used any of our builds. Put on one zero, their energies agreed within 0.13 meV per atom in nine of ten, but about one magnetic run in fifty ended in another state."}, "notes": ["The moments are spins alone, and a site's is that within a sphere whose radius is about 0.4 of its atom's shortest bond.", "A label such as O1 counts that element's sites, in the structure's order.", "In our tests on oxides, the gap in r²SCAN with a U missed measured ones by 0.5 eV on average, and was about as often too wide as too narrow."], "caution": "Some of these results are doubtful; see the notes after them.", "structure": {"cell": {"a": 5.073, "b": 6.204, "c": 8.463, "beta": 91.82}, "sites": [["Li", "4f", 0.2168, 0.0195, 0.2873], ["Mn", "2e", 0.7732, 0.25, 0.1493], ["C", "2e", 0.7163, 0.25, 0.4465], ["P", "2e", 0.2971, 0.25, 0.9304], ["O", "2e", 0.1924, 0.25, 0.0978], ["O", "2e", 0.5026, 0.25, 0.362], ["O", "2e", 0.604, 0.25, 0.9438], ["O", "2e", 0.7305, 0.25, 0.5948], ["O", "2e", 0.9343, 0.25, 0.3645], ["O", "4f", 0.1997, 0.0551, 0.8339]], "relaxed_in": "r²SCAN+U (U = 1.7 eV on Mn)", "starting_structure": "a calculated one from the Materials Project"}, "values": {"magnetic_order": "ferromagnetic", "kind_of_order_is_decided_in_this_method": false, "net_moment_μB_per_formula_unit": 4.0, "magnetisation_T": 0.35, "site_moments_μB": {"Mn": 3.34, "O1": 0.05, "O2": 0.04, "O5": -0.03}, "list_of_orders": [{"order": "spins opposed in all of the Mn–Mn pairs at 4.66 Å, none at 4.82 Å and all at 7.02 Å", "energy_meV_per_magnetic_atom": -0.8}, {"order": "spins opposed in all of the Mn–Mn pairs at 4.66 Å, none at 4.82 Å and none at 7.02 Å", "energy_meV_per_magnetic_atom": -0.7}, {"order": "spins opposed in none of the Mn–Mn pairs at 4.66 Å, all at 4.82 Å and all at 7.02 Å", "energy_meV_per_magnetic_atom": -0.5}, {"order": "spins opposed in none of the Mn–Mn pairs at 4.66 Å, all at 4.82 Å and none at 7.02 Å", "energy_meV_per_magnetic_atom": -0.5}, {"order": "parallel spins", "energy_meV_per_magnetic_atom": 0}]}, "ground_state": {"method": "r²SCAN+U", "program": "dft", "energy_above_hull_meV_per_atom": 28}, "notes_on_the_results": {"notes": ["By their coarse meshes of k-points, the list's energies can be several meV off.", "The lowest orders that were compared lie within 1 meV per magnetic atom of each other, so in this method the crystal would order only below about 10 K, if at all, unless other pairs of spins couple more strongly.", "Another structure of this formula, one from the Materials Project in space group P-1, lies 12 meV per atom below the crystal.", "The magnetic order is undecided, since the lowest states are too close to rank with confidence. One of them has opposed spins and no net moment, and the values are for another.", "No state is clearly lower than this one, of those found from 11 collinear starts. The list's distances and energies, per Mn, are from rougher runs with fewer k-points, on the structure relaxed from parallel spins. With the full k-points, and relaxed only where that promised a gain, the best other state lies 0.8 meV per Mn lower. That is so slight that parallel spins are shown by convention. In the rougher runs, an opposed order at +2.2 meV per Mn has a gap in r²SCAN+U that is 0.39 eV wider than parallel spins'. The list leaves out further states, from 0.0 up.", "The electrons with a U may settle in several states, and this is the lowest that a search found in this cell."]}}